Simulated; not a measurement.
{"formula": "LaBi3Te6", "space_group": "P2_1/m", "property": "band gap under pressure", "method": {"name": "r²SCAN+rVV10, from cells of slightly less and more volume with the shape and atoms relaxed, at 0 K", "program": "dft", "known_error": "In our tests of r²SCAN on nine mostly stiff crystals without moments, the gap's dE/d ln V was on average 1.0 eV from the measured one and its dE/dP 7 meV per GPa, though a soft crystal's error per GPa can be many times that."}, "notes": ["The remaining notes are on the crystal's structure and ground state.", "The ground state's band edges weren't searched for again with spin–orbit coupling, so its gap with that may be too wide. The ground state's two gaps alone don't show whether spin–orbit coupling has inverted the bands.", "Without spin–orbit coupling, the gap in r²SCAN+rVV10 of a compound of Pb, Bi or Po can be far wider than the real one, as it is in PbTe and Bi₂Te₃.", "With spin–orbit coupling a gap in r²SCAN+rVV10 is usually too narrow, unless the bands are inverted, so it needn't be nearer the real one than the gap without."], "caution": "Some of these results are doubtful; see the notes after them.", "structure": {"cell": {"a": 13.141, "b": 4.403, "c": 13.132, "beta": 110.34}, "sites": [["La", "2e", 0.1959, 0.25, 0.0437], ["Bi", "2e", 0.3423, 0.25, 0.4501], ["Bi", "2e", 0.6028, 0.25, 0.1483], ["Bi", "2e", 0.9598, 0.25, 0.6953], ["Te", "2e", 0.1217, 0.25, 0.4759], ["Te", "2e", 0.2342, 0.25, 0.8005], ["Te", "2e", 0.5626, 0.25, 0.3862], ["Te", "2e", 0.6011, 0.25, 0.9201], ["Te", "2e", 0.7577, 0.25, 0.7478], ["Te", "2e", 0.9721, 0.25, 0.1081]], "relaxed_in": "r²SCAN+rVV10", "starting_structure": "a calculated one from the Alexandria database"}, "values": {"gap_slope_with_pressure_meV_per_GPa": null, "gap_slope_with_log_volume_eV": null, "least_direct_gap_slope_with_log_volume_eV": -0.01, "hydrostatic_bulk_modulus_GPa": 32.1}, "ground_state": {"method": "r²SCAN+rVV10", "program": "dft", "energy_above_hull_meV_per_atom": 27, "band_gap_eV": 0.9, "band_gap_with_spin_orbit_eV": 0.11, "magnetic_order": "none"}, "notes_on_the_results": {"notes": ["With 2% less and more volume (steps of 0.02 in ln V), and the shape and atoms relaxed, the pressure changes by +0.69 and −0.59 GPa, which is a bulk modulus of 32.1 GPa. Each 1% of volume changes a by 0.24%, b by 0.28% and c by 0.52%, and the angles too.", "The r²SCAN+rVV10 gap changes by −24 meV when squeezed and by +14 meV when stretched. Those make no single slope. The squeezed side alone gives a dE/d ln V of 1.22 eV and the stretched side 0.71, and neither counts as a result.", "The least direct gap changes by 0 meV when squeezed and by 0 meV when stretched, so its dE/d ln V is −0.01 eV and its dE/dP is 0.3 meV per GPa.", "A slope of under 1 eV in the volume is within the method's error, so even its sign is unsure.", "Spin–orbit coupling more than halves the gap in r²SCAN+rVV10, so these values, which leave it out, may be far off."]}, "run_times": {"this_property": ["r²SCAN+rVV10 relaxation in a fixed cell, 9 runs (20 atoms, 56 k-points): from 27 s (3 steps) to 79 s (6 steps) on 16 vCPUs, summing to 8.1 min.", "r²SCAN+rVV10 single point with band energies, 3 runs (20 atoms): from 12 s (36 k-points, bands at 26 k-points) to 61 s (18 k-points, bands at 51 k-points) on 16 vCPUs, summing to 96 s.", "Together these used 2.6 vCPU-hours."]}}